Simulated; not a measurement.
{"formula": "Y2Ni16Zn", "space_group": "R3m", "property": "electric field gradients and quadrupole couplings", "method": {"name": "r²SCAN", "program": "our DFT code", "known_error": "In our tests on 74 crystals, none a known magnet or with a U, 83 quadrupole couplings lay typically 10% from the measured ones, but small ones can be far off, and in four salts with nearly degenerate d orbitals Fe's Mössbauer splittings were mostly 1.6 to 3 times too large."}, "notes": ["The gradients are for atoms at rest. Vzz is the tensor's principal value of largest size. A coupling is the size of eQVzz/h, for the isotope's tabulated quadrupole moment Q (Stone, IAEA, INDC(NDS)-0833, 2021). A site's number counts its element's sites in the structure's order.", "The gradients are those of the magnetic state, whose order, uneven filling of the orbitals or slight distortion can give a site a gradient or an asymmetry that the structure's symmetry forbids. Where it makes a site's atoms differ, the largest is given. An NQR line leaves out the hyperfine field of that order, which would split it.", "The remaining notes are on the crystal's structure and ground state.", "r²SCAN can give a metal moments that are too large, or that the real one lacks, and can choose the wrong order."], "caution": "Some of these results are doubtful; see the notes after them.", "structure": {"cell": {"a": 8.237, "c": 11.984}, "sites": [["Y", "3a", 0, 0, 0], ["Y", "3a", 0, 0, 0.3138], ["Ni", "3a", 0, 0, 0.5537], ["Ni", "9b", 0.1657, 0.8343, 0.488], ["Ni", "9b", 0.1671, 0.8329, 0.1431], ["Ni", "9b", 0.166, 0.834, 0.8332], ["Ni", "18c", -0.0001, 0.2948, 0.6543], ["Zn", "3a", 0, 0, 0.7499]], "relaxed_in": "r²SCAN", "starting_structure": "a calculated one from the Alexandria database"}, "values": {"sites": {"Y1": {"Vzz_1e21_V_per_m2": 4.59, "asymmetry": 0.0}, "Y2": {"Vzz_1e21_V_per_m2": 3.37, "asymmetry": 0.0}, "Ni1": {"Vzz_1e21_V_per_m2": -0.1, "asymmetry": 0.0, "isotope": "61Ni", "quadrupole_coupling_size_MHz": 0.38, "highest_NQR_line_MHz": 0.19}, "Ni2": {"Vzz_1e21_V_per_m2": 0.41, "asymmetry": 0.59, "isotope": "61Ni", "quadrupole_coupling_size_MHz": 1.61, "highest_NQR_line_MHz": 0.848}, "Ni3": {"Vzz_1e21_V_per_m2": -1.21, "asymmetry": 0.9, "isotope": "61Ni", "quadrupole_coupling_size_MHz": 4.72, "highest_NQR_line_MHz": 2.66}, "Ni4": {"Vzz_1e21_V_per_m2": -1.27, "asymmetry": 0.25, "isotope": "61Ni", "quadrupole_coupling_size_MHz": 4.97, "highest_NQR_line_MHz": 2.51}, "Ni5": {"Vzz_1e21_V_per_m2": 0.9, "asymmetry": 0.23, "isotope": "61Ni", "quadrupole_coupling_size_MHz": 3.54, "highest_NQR_line_MHz": 1.78}, "Zn": {"Vzz_1e21_V_per_m2": 1.74, "asymmetry": 0.0, "Vzz_axis": "along c (towards a neighbouring Ni)", "isotope": "67Zn", "quadrupole_coupling_size_MHz": 5.15, "highest_NQR_line_MHz": 1.54}}}, "ground_state": {"method": "r²SCAN", "program": "our DFT code", "energy_above_hull_meV_per_atom": 17, "magnetic_order": "ferromagnetic"}, "notes_on_the_results": {"notes": ["The gradient at Ni1, Ni2, Ni3, Ni4 and Ni5 is less sure than the known error says. In our repeats of gradients over 0.3 × 10²¹ V/m² that passed our other checks, our DFT code's and VASP's sizes differed by over a quarter at 17 of 48 sites of Ni and 12 of 44 of Ir, against 4% of all others.", "At Y1, Y2, Ni1, Ni2, Ni3, Ni4 and Ni5, a coarser mesh of k-points may change the gradient by up to a quarter, or by 0.04 × 10²¹ V/m² where it is small.", "Where the asymmetry is near 1, Vzz's sign and axis say little."]}, "run_times": {"this_property": ["Our DFT code, r²SCAN single point with electric field gradients, 2 runs (19 atoms, spin-polarised): 5.0 min (832 k-points) and 5.2 min (500 k-points) on 16 vCPUs (Intel Xeon)."]}}